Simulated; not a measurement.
{"property": "formation energy and charge levels of a defect in a 2D semiconductor or insulator", "host": "monolayer WS₂ (2H)", "formula": "WS2", "defect": "Ni on a site of W beside a vacancy on a site of S", "symbol": "Ni_W–v_S", "series": ["Atoms on a site of W, beside a vacancy on a site of S, in monolayer WS₂, with what is put in changing", "Monolayers with Ni on the site of a cation beside a vacancy on the site of an anion, with the host changing"], "method": "Plane-wave PAW DFT in our DFT code, on a free-standing monolayer that repeats only in its plane, with no symmetry and no vibrations. r²SCAN+rVV10 made 94 rough relaxations in a cell of 48 sites at one k-point, from different sites, remade bonds, random moves and net spins, and from the lowest neutral shapes among 120 relaxations in the learned potential PET-MAD and in another. r²SCAN+rVV10 relaxed the lowest few at each charge in the main cell of 108 sites at Γ, and HSE06, which has no dispersion here, relaxed the lowest few of those, and each charge's shape at the next. r²SCAN+rVV10 also tried HSE06's lowest. rev-vdW-DF2 relaxed only r²SCAN+rVV10's lowest, or failing that HSE06's. Each of these three functionals has its own lattice, which is held. Forces were brought under 0.025 eV/Å. The charges from −2 to +2 were tried. The screened hybrid is a single point on HSE06's structure. It is r²SCAN with a share of exact exchange that follows the sheet's calculated screening, from 7% at short range to 100% at long range. Spin–orbit coupling is only in the values that name it, which are single points with any moment along the normal. Each listed charge's lowest state in the main cell was tested by our DFT code's search for lower electronic states. A charged cell is corrected to a lone defect by our own form of the dielectric-slab correction (after Komsa and others, Phys. Rev. X 4, 031044), with r²SCAN+rVV10's static polarisabilities and the far atoms' potentials.", "lab_check_and_known_error": "This kind missed its lab check for levels, sites and ionisation energies, and passed it for the type of doping. The levels were measured by tunnelling in Mo and W dichalcogenides on substrates, while these sheets are free, and are themselves uncertain by 0.1 to 0.35 eV. With spin–orbit shifts added, HSE06's one-electron levels missed 21 measured depths by 0.30 eV on average (14% of the gap, against a mark of 10%), mostly by being shallower, and ordered 87% of clearly different pairs rightly. Its charge transition levels missed 12 by 0.29 eV (15%), the screened hybrid's by 0.27 (14%), and both ordered only 55% rightly. HSE06 had the measured type of doping in 24 of 26 cases, and the site, shape or spin in 10 of 14, some of them measured on thicker crystals, and two hosts' ionisation energies missed by 3% on average. Before doubtful measurements were set aside those were 25 of 29, 10 of 15 and, for three hosts, 6%. No formation energy was checked against a measurement. In r²SCAN+rVV10, and mostly in Mo and W dichalcogenides, a cell about twice as large moved formation energies and levels by 0.02 eV on average (under 1% of the mean energy or gap), though a shallow carrier's can move by 0.2. In that functional VASP repeated 49 formation energies to 0.02 eV on average (0.7% of their mean size), and 99 levels to under 0.01 eV (0.3% of the gap). In 59 cases from across this kind, a search with three times the starts found an HSE06 state that was over 0.1 eV lower (4% of a typical gap) at 10 of 195 charges, by up to 0.85 eV, though at none in a Mo or W dichalcogenide.", "definitions": "A defect counts as named while its guests stay near their sites and no other atom leaves its own by most of a bond. Other defects of the same atoms, such as swaps, weren't searched in full. Charge transition levels are thermodynamic, between the lowest shapes and spins found at each charge, and include the weakly screened energy of charging a sheet in vacuum. Of the band gaps, only the screened hybrid's and G₀W₀'s have that energy too, so a level just beyond another method's edge (a negative depth) can be inside a free sheet's gap. The screened hybrid's depths can be a few tenths of an eV too large, as its gap is mostly wider than G₀W₀'s and lacks spin–orbit coupling. A substrate or a dielectric would narrow the gap, and make donors and acceptors shallower. A carrier spreads over the cell if its mean weight on the outer half of the atoms is over 60% of that on all. A charge that is only such a carrier isn't counted, and a method that doesn't hold a charge has no value for its levels. A defect that is positive at mid-gap acts as a donor, and one that is negative as an acceptor, while a neutral one may still be a deep trap. There two charges are given where a level lies within 0.1 eV, and a neutral defect's spread carrier counts as given up. The screening length is 2π times the in-plane polarisability. One-electron levels are Kohn–Sham eigenvalues above that method's valence band, aligned by the far atoms with no charge correction. They're among the ten bands on either side of the last filled one, less those that spread over the cell. Without spin or spin–orbit coupling each holds two electrons. HSE06's solid reservoirs have r²SCAN+rVV10's cells, which are scaled to its own minimum unless they hold layers, chains or molecules. In a limit that is rich in one of the host's elements, the monolayer sets the other's, and no further compound is considered. A method in which the monolayer is unstable against its elements has no such limits. Heights count from the bent sheet, and nearest atoms are in Å from the defect's middle, with z along the normal. Moments are Hirshfeld's. A small v is a vacancy.", "notes": ["The functionals differ over magnetic metals, and HSE06 suits them least, so formation energies from metallic Ni are less sure, though the levels don't rest on that. In HSE06, r²SCAN+rVV10 and rev-vdW-DF2 that metal has 0.9, 0.7 and 0.6 μB, and a cohesion of 3.4, 4.8 and 4.9 eV an atom.", "Ni_W–v_S(-1) has another spin within 0.05 eV in HSE06, so its spin is undecided.", "In HSE06 the level to the charge +2 lies well inside the valence band, and isn't listed.", "In the screened hybrid the charge -2 is stable over less than 0.15 eV, which is within the method's error."], "host_values": {"lattice_constants_Å": {"HSE06": [3.159], "r²SCAN+rVV10": [3.17], "rev-vdW-DF2": [3.173]}, "bonds_in_HSE06_Å": {"W–S": [2.4]}, "band_gap_eV": {"HSE06": 2.36, "screened hybrid": 2.93, "r²SCAN+rVV10": 1.97, "rev-vdW-DF2": 1.86, "r²SCAN+rVV10 with spin–orbit coupling": 1.71, "G₀W₀ from r²SCAN, on HSE06's structure": 2.7}, "valence_band_from_the_vacuum_eV": {"HSE06": -6.11, "screened hybrid": -6.43, "r²SCAN+rVV10": -5.95, "rev-vdW-DF2": -5.93, "r²SCAN+rVV10 with spin–orbit coupling": -5.72}, "static_screening_length_in_r²SCAN+rVV10_Å": 37.7, "formation_energy_eV_per_formula_unit": {"HSE06": -2.74, "r²SCAN+rVV10": -2.55, "rev-vdW-DF2": -2.49}}, "formation_energy_when_neutral_eV": {"from fcc Ni, bcc W and α-S": {"HSE06": 5.94, "r²SCAN+rVV10": 5.74, "rev-vdW-DF2": 5.64}, "on the two limits": "They are lower bounds, since a guest's own compounds with the host's elements may form first, which can raise them by several eV.", "W-rich, with Ni from fcc Ni": {"HSE06": 4.57, "r²SCAN+rVV10": 4.46, "rev-vdW-DF2": 4.4}, "S-rich, with Ni from fcc Ni": {"HSE06": 3.2, "r²SCAN+rVV10": 3.19, "rev-vdW-DF2": 3.15}}, "energy_to_part_it_into_its_two_neutral_defects_eV": {"HSE06": 1.89, "r²SCAN+rVV10": 1.79, "rev-vdW-DF2": 1.66}, "charge_with_the_Fermi_level_at_mid_gap": {"HSE06": "0", "screened hybrid": "0", "r²SCAN+rVV10": "0", "rev-vdW-DF2": "0"}, "charges_stable_within_the_gap": {"HSE06": [1, 0, -1], "screened hybrid": [1, 0, -1, -2]}, "charge_transition_levels": [{"transition": "(+1/0)", "from_the_vacuum_eV": {"HSE06": -5.77, "screened hybrid": -5.76, "r²SCAN+rVV10": -5.73, "rev-vdW-DF2": -5.79, "r²SCAN+rVV10 with spin–orbit coupling": -5.72}, "above_the_valence_band_eV": {"HSE06": 0.34, "screened hybrid": 0.67, "r²SCAN+rVV10": 0.22, "rev-vdW-DF2": 0.14, "r²SCAN+rVV10 with spin–orbit coupling": 0.0}, "below_the_conduction_band_eV": {"HSE06": 2.02, "screened hybrid": 2.26, "r²SCAN+rVV10": 1.76, "rev-vdW-DF2": 1.72, "r²SCAN+rVV10 with spin–orbit coupling": 1.71}}, {"transition": "(0/-1)", "from_the_vacuum_eV": {"HSE06": -4.54, "screened hybrid": -4.53, "r²SCAN+rVV10": -4.51, "rev-vdW-DF2": -4.54, "r²SCAN+rVV10 with spin–orbit coupling": -4.5}, "above_the_valence_band_eV": {"HSE06": 1.57, "screened hybrid": 1.9, "r²SCAN+rVV10": 1.44, "rev-vdW-DF2": 1.39, "r²SCAN+rVV10 with spin–orbit coupling": 1.22}, "below_the_conduction_band_eV": {"HSE06": 0.79, "screened hybrid": 1.03, "r²SCAN+rVV10": 0.53, "rev-vdW-DF2": 0.47, "r²SCAN+rVV10 with spin–orbit coupling": 0.49}}, {"transition": "(-1/-2)", "from_the_vacuum_eV": {"HSE06": -3.62, "screened hybrid": -3.53, "r²SCAN+rVV10": -3.44, "rev-vdW-DF2": -3.35, "r²SCAN+rVV10 with spin–orbit coupling": -3.43}, "above_the_valence_band_eV": {"HSE06": 2.49, "screened hybrid": 2.91, "r²SCAN+rVV10": 2.51, "rev-vdW-DF2": 2.58, "r²SCAN+rVV10 with spin–orbit coupling": 2.29}, "below_the_conduction_band_eV": {"HSE06": -0.13, "screened hybrid": 0.02, "r²SCAN+rVV10": -0.54, "rev-vdW-DF2": -0.71, "r²SCAN+rVV10 with spin–orbit coupling": -0.58}}], "agreement_of_the_methods": "HSE06, r²SCAN+rVV10 and rev-vdW-DF2 agree on the sign of the formation energy from the elements, and span 0.30 eV, or 5% of the largest. HSE06, screened hybrid, r²SCAN+rVV10 and rev-vdW-DF2 agree on its charge at mid-gap. From the vacuum, the 4 functionals' (+1/0) levels span 0.06 eV, or 3% of HSE06's gap. From the vacuum, the 4 functionals' (0/-1) levels span 0.03 eV, or 1% of HSE06's gap. From the vacuum, the 4 functionals' (-1/-2) levels span 0.27 eV, or 11% of HSE06's gap.", "states": [{"charge": 1, "method": "HSE06", "net_spin_μB": 1, "structure": "One Ni lies 0.13 Å along the normal and 0.54 Å sideways from a site of W, with 5 S at 2.21 (×4) and 2.36 Å and 4 W at 2.76 (×2) and 3.26 (×2) Å. A site of S is empty, and around it W–W is 3.16 Å, against 3.16 Å in the perfect sheet. The two sites are 2.40 Å apart.", "largest_moments_μB": ["W 0.18", "W 0.17", "W 0.17", "W 0.17"], "Bader_charges_e": ["Ni +0.50"], "one_electron_levels_in_the_gap_eV": {"HSE06": ["0.24: up, filled, 64% on W, 34% on S", "1.21: up, empty, 48% on W, 36% on S, 16% on Ni", "1.54: up, empty, 60% on W, 37% on S", "1.81: up, empty, 55% on S, 36% on Ni, 9% on W", "2.11: up, empty, 70% on W, 28% on S", "2.35: up, empty, 73% on W, 27% on S", "0.12: down, filled, 65% on W, 34% on S", "0.97: down, empty, 62% on W, 35% on S", "1.29: down, empty, 46% on W, 37% on S, 17% on Ni", "1.64: down, empty, 60% on W, 36% on S", "1.85: down, empty, 56% on S, 36% on Ni, 9% on W", "2.11: down, empty, 68% on W, 30% on S"], "r²SCAN+rVV10 with spin–orbit coupling": ["0.10: filled", "0.42: empty", "0.63: empty", "0.71: empty", "0.87: empty", "0.93 (×2): empty", "1.01: empty", "1.44 (×2): empty"]}, "charge_correction_eV": 0.77, "nearest_atoms": ["Ni 0.00 -1.18 -0.18", "S 0.00 0.93 -1.22", "S 1.53 -1.49 1.38", "S -1.53 -1.49 1.38", "S 1.63 -1.61 -1.62", "S -1.63 -1.61 -1.62", "W 1.58 2.17 -0.09", "W -1.58 2.17 -0.09", "W 1.64 -3.41 -0.06", "W -1.64 -3.41 -0.06", "S -3.08 1.19 1.50", "S 3.08 1.19 1.50", "S -1.55 3.90 1.54", "S 1.55 3.90 1.54", "W 3.21 -0.62 -0.08", "W -3.21 -0.62 -0.08", "S 0.00 -4.31 -1.59", "S 0.00 -4.26 1.50"], "next_states_found": [{"higher_by_eV": {"HSE06": 0.42}, "net_spin_μB": 3, "structure": "One Ni lies 0.11 Å along the normal and 0.54 Å sideways from a site of W, with 5 S at 2.21 (×4) and 2.47 Å and 4 W at 2.78 (×2) and 3.23 (×2) Å. A site of S is empty, and around it W–W is 3.17 Å, against 3.16 Å in the perfect sheet. The two sites are 2.40 Å apart."}]}, {"charge": 0, "method": "HSE06", "net_spin_μB": 0, "structure": "One Ni lies 0.14 Å along the normal and 0.59 Å sideways from a site of W, with 5 S at 2.21 (×4) and 2.33 Å and 4 W at 2.73 (×2) and 3.29 (×2) Å. A site of S is empty, and around it W–W is 3.25 Å, against 3.16 Å in the perfect sheet. The two sites are 2.40 Å apart.", "Bader_charges_e": ["Ni +0.51"], "one_electron_levels_in_the_gap_eV": {"HSE06": ["0.16: filled, 64% on W, 34% on S", "0.48: filled, 63% on W, 34% on S", "1.50: empty, 47% on W, 36% on S, 17% on Ni", "1.83: empty, 58% on W, 39% on S", "2.03: empty, 53% on S, 32% on Ni, 15% on W", "2.24: empty, 64% on W, 31% on S, 5% on Ni"], "r²SCAN+rVV10 with spin–orbit coupling": ["0.03 (×2): filled", "0.31 (×2): filled", "0.88 (×2): empty", "1.11 (×2): empty", "1.20 (×2): empty", "1.54 (×2): empty"]}, "nearest_atoms": ["Ni 0.00 -1.21 -0.18", "S 0.00 0.92 -1.14", "S 1.53 -1.46 1.37", "S -1.53 -1.46 1.37", "S 1.64 -1.58 -1.62", "S -1.64 -1.58 -1.62", "W 1.63 2.13 -0.07", "W -1.63 2.13 -0.07", "W 1.66 -3.37 -0.06", "W -1.66 -3.37 -0.06", "S 1.56 3.90 1.54", "S -1.56 3.90 1.54", "S 3.13 1.21 1.53", "S -3.13 1.21 1.53", "W 3.23 -0.56 -0.08", "W -3.23 -0.56 -0.08", "S 0.00 -4.27 -1.59", "S 0.00 -4.22 1.49"], "next_states_found": [{"higher_by_eV": {"HSE06": 0.11}, "net_spin_μB": 2, "structure": "One Ni lies 0.18 Å along the normal and 0.38 Å sideways from a site of W, with 5 S at 2.29 (×2), 2.31 and 2.35 (×2) Å and 4 W at 2.86 (×2) and 3.24 (×2) Å. A site of S is empty, and around it W–W is 3.10 Å, against 3.16 Å in the perfect sheet. The two sites are 2.40 Å apart."}, {"higher_by_eV": {"HSE06": 0.19}, "net_spin_μB": 0, "structure": "One Ni lies 0.18 Å along the normal and 0.42 Å sideways from a site of W, with 5 S at 2.29, 2.31 (×2) and 2.33 (×2) Å and 4 W at 2.83 (×2) and 3.25 (×2) Å. A site of S is empty, and around it W–W is 3.10 Å, against 3.16 Å in the perfect sheet. The two sites are 2.40 Å apart. Its moments are opposed (a broken-symmetry state), so this isn't a true gap between multiplets."}]}, {"charge": -1, "method": "HSE06", "net_spin_μB": 1, "structure": "One Ni lies 0.12 Å along the normal and 0.61 Å sideways from a site of W, with 5 S at 2.19 (×2), 2.21 (×2) and 2.45 Å and 4 W at 2.73 (×2) and 3.27 (×2) Å. A site of S is empty, and around it W–W is 3.17 Å, against 3.16 Å in the perfect sheet. The two sites are 2.40 Å apart.", "largest_moments_μB": ["Ni 0.39", "W 0.17", "W 0.17"], "Bader_charges_e": ["Ni +0.55"], "one_electron_levels_in_the_gap_eV": {"HSE06": ["0.27: up, filled, 65% on W, 33% on S", "0.70: up, filled, 62% on W, 35% on S", "0.91: up, filled, 48% on W, 39% on S, 13% on Ni", "1.92: up, empty, 60% on W, 37% on S", "2.24: up, empty, 51% on S, 29% on Ni, 20% on W", "0.28: down, filled, 65% on W, 33% on S", "0.75: down, filled, 61% on W, 36% on S", "1.92: down, empty, 61% on W, 34% on S", "2.01: down, empty, 43% on W, 36% on S, 22% on Ni", "2.36: down, empty, 73% on W, 25% on S"], "r²SCAN+rVV10 with spin–orbit coupling": ["0.15 (×2): filled", "0.50: filled", "0.56: filled", "0.81: filled", "1.26: empty", "1.31: empty", "1.34 (×2): empty", "1.59: empty", "1.70: empty"]}, "charge_correction_eV": 0.77, "nearest_atoms": ["Ni 0.00 -1.21 -0.16", "S 0.00 1.00 -1.22", "S 1.53 -1.46 1.38", "S -1.53 -1.46 1.39", "S -1.62 -1.58 -1.62", "S 1.62 -1.58 -1.62", "W -1.59 2.18 -0.10", "W 1.59 2.18 -0.10", "W 1.63 -3.40 -0.05", "W -1.63 -3.40 -0.05", "S 3.09 1.22 1.50", "S -3.09 1.22 1.50", "S -1.55 3.93 1.53", "S 1.55 3.93 1.53", "W 3.21 -0.57 -0.09", "W -3.21 -0.57 -0.08", "S 0.00 -4.30 -1.58", "S 0.00 -4.25 1.51"], "next_states_found": [{"higher_by_eV": {"HSE06": 0.01}, "net_spin_μB": 3, "structure": "One Ni lies 0.17 Å along the normal and 0.32 Å sideways from a site of W, with 5 S at 2.32 (×2) and 2.35 (×3) Å and 4 W at 2.92 (×2) and 3.20 (×2) Å. A site of S is empty, and around it W–W is 3.03 Å, against 3.16 Å in the perfect sheet. The two sites are 2.40 Å apart."}, {"higher_by_eV": {"HSE06": 0.12}, "net_spin_μB": 1, "structure": "One Ni lies 0.16 Å along the normal and 0.35 Å sideways from a site of W, with 5 S at 2.33 (×4) and 2.37 Å and 4 W at 2.89 (×2) and 3.21 (×2) Å. A site of S is empty, and around it W–W is 3.02 Å, against 3.16 Å in the perfect sheet. The two sites are 2.40 Å apart."}]}, {"charge": -2, "method": "HSE06", "net_spin_μB": 2, "structure": "One Ni lies 0.15 Å along the normal and 0.45 Å sideways from a site of W, with 5 S at 2.33 (×4) and 2.36 Å and 4 W at 2.81 (×2) and 3.25 (×2) Å. A site of S is empty, and around it W–W is 3.11 Å, against 3.16 Å in the perfect sheet. The two sites are 2.40 Å apart.", "largest_moments_μB": ["Ni 1.28", "S 0.10", "S 0.10", "S 0.09", "S 0.09", "W 0.08", "W 0.08"], "Bader_charges_e": ["Ni +0.67"], "one_electron_levels_in_the_gap_eV": {"HSE06": ["0.41: up, filled, 66% on W, 32% on S", "0.67: up, filled, 75% on S, 18% on Ni, 8% on W", "0.99: up, filled, 57% on W, 39% on S", "1.14: up, filled, 49% on W, 42% on S, 9% on Ni", "2.02: up, empty, 63% on W, 34% on S", "0.45: down, filled, 61% on W, 32% on S, 7% on Ni", "1.10: down, filled, 58% on W, 37% on S, 5% on Ni", "2.07: down, empty, 63% on W, 32% on S, 5% on Ni"], "r²SCAN+rVV10 with spin–orbit coupling": ["0.30: filled", "0.33: filled", "0.76: filled", "0.92 (×2): filled", "1.02: filled", "1.43: empty", "1.48: empty"]}, "charge_correction_eV": 3.17, "nearest_atoms": ["Ni 0.00 -1.14 -0.21", "S 0.00 0.94 -1.34", "S 1.60 -1.54 1.43", "S -1.60 -1.54 1.43", "S -1.70 -1.67 -1.69", "S 1.70 -1.67 -1.69", "W -1.55 2.09 -0.11", "W 1.55 2.09 -0.11", "W -1.61 -3.44 -0.06", "W 1.61 -3.44 -0.06", "S -3.07 1.13 1.48", "S 3.08 1.13 1.48", "S -1.54 3.83 1.52", "S 1.54 3.83 1.52", "W 3.21 -0.68 -0.09", "W -3.21 -0.68 -0.09", "S 0.00 -4.35 -1.59", "S 0.00 -4.29 1.51"], "next_states_found": [{"higher_by_eV": {"HSE06": 0.25}, "net_spin_μB": 4, "structure": "One Ni lies 0.21 Å along the normal and 0.29 Å sideways from a site of W, with 5 S at 2.30 (×2) and 2.36 (×3) Å and 4 W at 2.94 (×2) and 3.21 (×2) Å. A site of S is empty, and around it W–W is 2.99 Å, against 3.16 Å in the perfect sheet. The two sites are 2.40 Å apart."}, {"higher_by_eV": {"HSE06": 0.29}, "net_spin_μB": 0, "structure": "One Ni lies 0.67 Å sideways from a site of W, with 4 S at 2.17 (×2) and 2.21 (×2) Å and 4 W at 2.69 (×2) and 3.26 (×2) Å. From it, that site's other neighbours are 1 S at 2.78 Å. A site of S is empty, and around it W–W is 3.05 Å, against 3.16 Å in the perfect sheet. The two sites are 2.40 Å apart."}]}], "lowest_neutral_shapes_of_the_search": [{"method": "r²SCAN+rVV10, roughly, in the small cell", "above_the_lowest_eV": 0.0, "net_spin_μB": 0, "structure": "One Ni lies 0.15 Å along the normal and 0.61 Å sideways from a site of W, with 5 S at 2.20 (×2), 2.22 (×2) and 2.31 Å and 4 W at 2.73 (×2) and 3.30 (×2) Å. A site of S is empty, and around it W–W is 3.26 Å, against 3.17 Å in the perfect sheet. The two sites are 2.40 Å apart."}, {"method": "r²SCAN+rVV10, roughly, in the small cell", "above_the_lowest_eV": 0.24, "net_spin_μB": 2, "structure": "One Ni lies 0.16 Å along the normal and 0.37 Å sideways from a site of W, with 5 S at 2.27, 2.29 (×2) and 2.33 (×2) Å and 4 W at 2.88 (×2), 3.22 and 3.24 Å. A site of S is empty, and around it W–W is 3.11 Å, against 3.17 Å in the perfect sheet. The two sites are 2.40 Å apart."}, {"method": "r²SCAN+rVV10, roughly, in the small cell", "above_the_lowest_eV": 0.55, "net_spin_μB": 0, "structure": "One Ni lies 0.20 Å along the normal and 0.46 Å sideways from a site of W, with 4 S at 2.20 (×2), 2.22 and 2.31 Å and 4 W at 2.76, 2.84, 3.12 and 3.31 Å. From it, that site's other neighbours are 1 S at 3.20 Å. A site of S is empty, and around it W–W is 3.08 Å, against 3.17 Å in the perfect sheet. The two sites are 2.40 Å apart."}, {"method": "r²SCAN+rVV10, roughly, in the small cell", "above_the_lowest_eV": 0.65, "net_spin_μB": 0, "structure": "One Ni lies 0.39 Å along the normal and 0.28 Å sideways from a site of W, with 4 S at 2.15, 2.17, 2.26 and 2.32 Å and 5 W at 2.93, 3.01, 3.08, 3.25 and 3.43 Å. From it, that site's other neighbours are 1 S at 3.09 Å. A site of S is empty, and around it W–W is 3.00 Å, against 3.17 Å in the perfect sheet. The two sites are 2.40 Å apart."}], "run_times": ["r²SCAN+rVV10 single point in our DFT code (48 atoms): 13 s on 4 vCPUs (AMD EPYC).", "r²SCAN+rVV10 rough relaxations of the search, up to eight in turn, in our DFT code, 20 runs (47 atoms): 39 to 1,133 s each on 4 vCPUs (AMD EPYC 9755).", "relaxations with a learned potential, and not DFT (47 atoms): 4 s on one shared H100.", "relaxations with the learned potential PET-MAD, and not DFT (47 atoms): 114 s on 16 vCPUs (AMD EPYC).", "r²SCAN+rVV10 single point in our DFT code, 7 runs (107 to 108 atoms): 21 to 113 s each on 16 vCPUs (AMD EPYC, AMD EPYC 9755, Intel Xeon 6975P-C, Intel Xeon Platinum 8488C).", "r²SCAN+rVV10 relaxation in our DFT code, 17 runs (107 atoms): 61 to 222 s each on 16 vCPUs (AMD EPYC 9755, Intel Xeon 6975P-C, Intel Xeon Platinum 8488C).", "HSE06 single point in our DFT code (108 atoms): 15 s on one H200.", "HSE06 relaxation in our DFT code, 20 runs (107 atoms): 11 to 25 s each on one H100.", "HSE06 search for a lower electronic state in our DFT code, 8 runs (107 atoms): 38 to 102 s each on one H100.", "r²SCAN+rVV10 search for a lower electronic state in our DFT code, 7 runs (107 atoms): 300 to 669 s each on 16 vCPUs (AMD EPYC 9755, Intel Xeon 6975P-C, Intel Xeon Platinum 8488C).", "screened hybrid single point in our DFT code (108 atoms): 20 s on one H200.", "screened hybrid single point with a search for a lower electronic state in our DFT code, 5 runs (107 atoms): 45 to 81 s each on one H100.", "rev-vdW-DF2 single point in our DFT code (108 atoms): 19 s on 16 vCPUs (AMD EPYC).", "rev-vdW-DF2 relaxation with a search for a lower electronic state in our DFT code, 5 runs (107 atoms): 60 to 260 s each on 16 vCPUs (AMD EPYC 9755, Intel Xeon 6975P-C).", "r²SCAN+rVV10 spin–orbit single point in our DFT code (108 atoms): 9 s on one H200.", "r²SCAN+rVV10 spin–orbit single point with a search for a lower electronic state in our DFT code, 5 runs (107 atoms): 19 to 35 s each on one H100."]}